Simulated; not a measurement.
{"subject": "wurtzite CdSe with Ga on 6.25% of the Cd sites (1.1×10²¹ cm⁻³)", "series": ["Dopants on 6.25% of the Cd sites of wurtzite CdSe (1.1×10²¹ cm⁻³)", "Ga on Cd in wurtzite CdSe"], "host": {"name": "wurtzite CdSe", "space_group": "P6_3mc", "conventional_vectors_ang": {"a": [2.158, 3.738, 0.0], "b": [2.158, -3.738, 0.0], "c": [0.0, 0.0, -7.043]}, "about": "Its lattice was relaxed beforehand in our DFT code, with r²SCAN+rVV10.", "conduction_edge_at": "Γ", "valence_edge_at": "Γ"}, "cell": {"about": "One neutral dopant in a periodic cell with the undoped lattice, so the dopants form an ordered array, all of them substitutional, with no pairs, clusters or compensating defects. It doesn't show whether so much can be dissolved, or how much of it would be active in a real sample. In particular, one neutral dopant can't form a negative DX centre by taking another's electron.", "formula": "Cd15Se16Ga", "nearest_dopants_apart_ang": 8.6, "vectors_ang": [[4.316, -7.476, 0.0], [-4.316, -7.476, 0.0], [0.0, 0.0, -14.086]]}, "structure": {"method": "r²SCAN in VASP 6.6.1 (our patched build), on a k-mesh of 3×3×3, through Γ, with our own optimiser. PBEsol first relaxed 6 starts with no symmetry in a cell of 72 atoms: the dopant on its site, with its neighbours moved out or in, with a bond broken in either of two ways, and shaken. r²SCAN then relaxed the lowest few there, each with the symmetry that it nearly had, and the best once more with no symmetry and a bond stretched. The lowest, and up to three others that might be lower at this concentration, were then relaxed in this cell. A form with less symmetry is taken only if it's lower by about 0.03 eV. In r²SCAN, a dopant whose valence differs from the replaced atom's began with a moment, and unless one is given lost it, or was lower without it. A hybrid's own relaxation, which wasn't run, might trap a carrier that this leaves free.", "site": "Cd site, beside 4 Se", "point_group": "3m", "keeps_the_site's_symmetry": true, "dopant's_move_ang": 0.01, "bonds_ang": ["Se 2.511", "Se 2.518", "Se 2.518", "Se 2.518"], "the_replaced_atom's_bonds_ang": ["Se 2.641", "Se 2.641", "Se 2.641", "Se 2.646"], "atoms_near_the_dopant_ang": ["Ga 0.000 0.000 0.000", "Se 0.000 0.000 2.511", "Se 0.000 2.390 -0.794", "Se -2.070 -1.195 -0.794", "Se 2.070 -1.195 -0.794"]}, "lattice_strain": {"method": "r²SCAN in VASP 6.6.1 (our patched build): the doped cell's stress, less the undoped cell's and corrected for the plane waves' cutoff and the forces left on its atoms, over the host's stiffness. This is the strain that would free the cell, to first order, averaged over the dopant's orientations. It includes the free carriers' own effect. The bands below are at the undoped lattice, and the gap's further change is the undoped host's under this strain, in r²SCAN.", "known_error": "Against measured lattices, for 17 dopants in Si, Ge, diamond, GaAs, GaSb and two oxides, the median error in the strain over the dopants' density was 0.25 Å³, or 9%, with every sign right, which passed our check. In those oxides, Nb's in SrTiO₃ was 1% too large, and Sn's in In₂O₃ 37% too small. It has no layered host.", "mean_linear_strain_percent": -0.081, "by_axis_percent": {"across c": -0.028, "along c": -0.188}, "linear_strain_over_the_dopants'_density_ang3": -0.74, "gap's_further_change_eV": 0.009}, "bands": {"method": "Each method is a self-consistent run in VASP 6.6.1 (our patched build) on the structure above, with a Gaussian smearing of 0.08 eV and no spin–orbit coupling. Our own script unfolds its orbitals by projecting them on the host's Bloch states. A doped cell's band edge is where most of the weight of the host's edge state has gone, so the dopant's own states may lie in the gap beyond it. Where the dopant splits degenerate states, an edge or valley is the mean of those that fold onto one k-point of the cell. Changes are from the same cell with no dopant, and an edge's own shift is against the mean potential at the cores of the host's atoms beyond the dopant's neighbours. A share on an atom is that of the weight within all the atoms' spheres. Carriers count as free where over half of their orbital (or 35%, if that gives a whole number of them) lies on the host's few states nearest the edge, or nearly all on its nearest dozen, and the edge itself holds some. Two filled orbitals that share one such state evenly count as one. The plane waves reach 430 eV, with the PAW files Cd_GW, Ga_d_GW and Se_GW. The undoped host's Fermi surface for that many carriers comes from fine k-meshes of its primitive cell, in the same method, at 0 K, and gives the rigid bands' values. The unfolded band's shift and slope at one pair of k-points then give the values with the dopant, and those with the same carriers in a uniform background in its place. Those points lie away from the array's Bragg planes, on HSE06's surface for the nearest of 0.5, 1, 2 or 3 carriers in the cell. An ordered array also slows an orbital just by mixing in the host's states that it folds nearby, as a random alloy wouldn't. So the slope is divided by that which the same mixture of up to 14 of the nearest would have in the rigid bands. The Fermi level and the edges keep the array's repulsion between those states, except among nearly level ones, whose mean is taken. The optical mass is ne²/ε₀ωp², with ωp unscreened, so a measured plasma edge lies lower by about √ε∞. It has no enhancement by phonons. None of these functionals has the carriers' dynamical screening, which narrows a real doped crystal's gap, and only the hybrid has part of their exchange. The absorption edge is the lowest vertical transition that the carriers don't block, whether or not it's allowed, with no excitons or band tails. The band that holds no carriers is taken to shift as its edge does. Levels are from the doped cell's valence edge, and their ranges are over the k-points that were run. The dopant's own are the states with over a quarter of their weight on it, within the energies that were looked at. For these levels, an edge that isn't well defined is taken as the undoped cell's, aligned by the potential at the cores, or, in a cell with no free carriers or partly filled band, as its lowest empty level, if that is higher.", "known_error": "The masses missed our check against measured plasma energies: for 10 pairs of host and dopant, HSE06's median error was 32%, and the meta-GGAs' 19 to 34%. In HSE06, Mo in In₂O₃ got no mass, and counts as a miss. P in Ge was within 1%, Sn in In₂O₃ about 10% too light, C in GaAs 45% too heavy, and Nb in SrTiO₃ 65% too light. Two labs' masses for Al in ZnO themselves differ by a factor of 1.8. The rise of the absorption edge, or of the Fermi level over the valence edge, missed our check: for 10 donors in oxides and GaN, HSE06's was always above the measured one, by a median of 0.24 eV, or 82%, and the meta-GGAs' by 0.23 to 0.29 eV. It had the right order in 39 of the 41 pairs of one lab's samples that differ by over 0.05 eV. The gap's narrowing by carriers missed our check: for Si in β-Ga₂O₃ and Zn in GaAs, HSE06 gave only about 12% of that inferred from measurements, and the meta-GGAs about 5%. Which of a dopant's carriers are bound, and its own levels, weren't checked against measurements, and one dopant in a cell can't be a mixture of charge states. Mo on 6.25% of In₂O₃'s In sites has no free electrons here in HSE06, though measured Mo-doped films have 2 to 5×10²⁰ cm⁻³. In our tests on F in ZnO and Al in Si, a cutoff of 620 eV with finer grids moved the meta-GGAs' change of gap, Fermi level and mass by at most 1%. For Al in 54 atoms of Si, a finer k-mesh moved HSE06's by 3%, 1% and under 1%. The array's shape matters. For 147 dopants in two shapes of cell, scaled to one concentration, r²SCAN's change of gap differed by a median of 0.012 eV (28% of it), and for one in ten by over 0.04 eV, or more than its own size. Between two shapes of cell, for 120 donors and acceptors in r²SCAN, the dopant's effect on the Fermi level differed by a median of 0.006 eV (2% of its depth), and for one in ten by over 0.04 eV (9%). Its effect on the mass differed by under 4% of the mass for nine in ten.", "HSE06, a screened hybrid": {"k_mesh": "2×2×2, shifted off Γ", "spin": "It was run without spin.", "outcome": "Each dopant gives 1 free electron to the host's conduction band, or 1.1×10²¹ cm⁻³.", "undoped_gap_eV": 1.568, "gap_change_eV": -0.375, "conduction_edge": {"shift_eV": -0.433, "weight_kept_percent": 80, "on_the_dopant_percent": 15.0, "split_between": [{"shift_eV": -0.433, "weight_percent": 80}, {"shift_eV": 0.711, "weight_percent": 18}]}, "valence_edge": {"shift_eV": -0.058, "weight_kept_percent": 90, "on_the_dopant_percent": 0.1}, "free_electrons": {"with_the_dopant": {"fermi_level_above_the_conduction_edge_eV": 1.454, "fermi_level_above_the_valence_edge_eV": 2.647, "absorption_edge's_rise_eV": 1.15, "optical_mass_in_electron_masses": 0.433, "unscreened_plasma_energy_eV": 1.87}, "undoped_in_a_uniform_background": {"gap_change_eV": -0.128, "fermi_level_above_the_conduction_edge_eV": 1.591, "absorption_edge's_rise_eV": 1.534, "optical_mass_in_electron_masses": 0.432, "unscreened_plasma_energy_eV": 1.87}, "undoped_with_rigid_bands": {"fermi_level_above_the_conduction_edge_eV": 1.535, "absorption_edge's_rise_eV": 1.606, "optical_mass_in_electron_masses": 0.442, "optical_mass_by_axis": {"across c": 0.453, "along c": 0.422}, "unscreened_plasma_energy_eV": 1.85, "states_at_the_fermi_level_per_eV_cm3": 2e+21}}, "band_at_the_fermi_surface": {"slope_over_the_undoped_band's": 1.02, "with_only_the_seven_nearest_put_down_to_the_array": 0.97, "with_the_array's_own_slowing": 0.82, "weight_kept_percent": 52, "on_the_dopant_percent": 25.0, "mostly_in_its_shell": "s", "on_the_replaced_atom_when_undoped_percent": 2.8}, "notes": ["The dopant's effect on the Fermi level's depth is uncertain, as another method's note shows.", "The mass with the dopant is rough, and may change much with the cell, since the band keeps only 52% of its weight at the sampled k-points."]}, "r²SCAN, a meta-GGA": {"k_mesh": "6×6×6, shifted off Γ", "spin": "It was started with a moment, and lost it.", "outcome": "Each dopant gives 1 free electron to the host's conduction band, or 1.1×10²¹ cm⁻³.", "undoped_gap_eV": 1.123, "gap_change_eV": -0.229, "conduction_edge": {"shift_eV": -0.288, "weight_kept_percent": 84, "on_the_dopant_percent": 13.0, "split_between": [{"shift_eV": -0.288, "weight_percent": 84}, {"shift_eV": 0.812, "weight_percent": 14}]}, "valence_edge": {"shift_eV": -0.059, "weight_kept_percent": 92, "on_the_dopant_percent": 0.2}, "free_electrons": {"with_the_dopant": {"fermi_level_above_the_conduction_edge_eV": 1.388, "fermi_level_above_the_valence_edge_eV": 2.282, "absorption_edge's_rise_eV": 1.215, "optical_mass_in_electron_masses": 0.481, "unscreened_plasma_energy_eV": 1.78}, "undoped_in_a_uniform_background": {"gap_change_eV": -0.033, "fermi_level_above_the_conduction_edge_eV": 1.508, "absorption_edge's_rise_eV": 1.532, "optical_mass_in_electron_masses": 0.469, "unscreened_plasma_energy_eV": 1.8}, "undoped_with_rigid_bands": {"fermi_level_above_the_conduction_edge_eV": 1.498, "absorption_edge's_rise_eV": 1.555, "optical_mass_in_electron_masses": 0.469, "optical_mass_by_axis": {"across c": 0.48, "along c": 0.449}, "unscreened_plasma_energy_eV": 1.8, "states_at_the_fermi_level_per_eV_cm3": 2.2e+21}, "rigid_bands'_change_with_spin_orbit_coupling": {"fermi_level's_depth_eV": 0.001, "optical_mass_percent": 0}}, "band_at_the_fermi_surface": {"slope_over_the_undoped_band's": 0.98, "with_only_the_seven_nearest_put_down_to_the_array": 0.93, "with_the_array's_own_slowing": 0.79, "weight_kept_percent": 55, "on_the_dopant_percent": 24.0, "mostly_in_its_shell": "s", "on_the_replaced_atom_when_undoped_percent": 2.9}, "notes": ["The dopant's effect on the Fermi level's depth is uncertain. Against the uniform background it's -0.12 eV by the sampled k-points, but -0.19 eV by the two cells' own k-meshes, of a depth of 1.39 eV.", "The mass with the dopant is rough, and may change much with the cell, since the band keeps only 55% of its weight at the sampled k-points."]}, "TASK, a meta-GGA made for band gaps": {"k_mesh": "6×6×6, shifted off Γ", "spin": "It was started with a moment, and lost it.", "outcome": "The dopant mixes so strongly with the host's conduction band that its electrons are neither clearly free nor clearly bound, so they are given no number, Fermi level or mass.", "undoped_gap_eV": 2.102, "conduction_edge": {"note": "It isn't well defined, since the dopant spreads its weight over levels that lie well apart.", "split_between": [{"shift_eV": -0.417, "weight_percent": 73}, {"shift_eV": 0.611, "weight_percent": 24}]}, "valence_edge": {"shift_eV": -0.058, "weight_kept_percent": 94, "on_the_dopant_percent": 0.2}, "dopant's_own_levels": [{"shell": "s", "lies": "in the conduction band", "mean_eV": 2.88, "range_eV": [2.14, 3.26], "filled_percent": 40, "on_the_dopant_percent": 34}], "energies_looked_at_eV": [-1.2, 5.7]}, "LAK, a meta-GGA made for gaps and bonding": {"k_mesh": "6×6×6, shifted off Γ", "spin": "It was started with a moment, and lost it.", "outcome": "Each dopant gives 1 free electron to the host's conduction band, or 1.1×10²¹ cm⁻³.", "undoped_gap_eV": 1.471, "gap_change_eV": -0.231, "conduction_edge": {"shift_eV": -0.287, "weight_kept_percent": 83, "on_the_dopant_percent": 14.0, "split_between": [{"shift_eV": -0.287, "weight_percent": 83}, {"shift_eV": 0.745, "weight_percent": 15}]}, "valence_edge": {"shift_eV": -0.056, "weight_kept_percent": 92, "on_the_dopant_percent": 0.2}, "free_electrons": {"with_the_dopant": {"fermi_level_above_the_conduction_edge_eV": 1.311, "fermi_level_above_the_valence_edge_eV": 2.551, "absorption_edge's_rise_eV": 1.161, "optical_mass_in_electron_masses": 0.479, "unscreened_plasma_energy_eV": 1.78}, "undoped_in_a_uniform_background": {"gap_change_eV": -0.008, "fermi_level_above_the_conduction_edge_eV": 1.422, "absorption_edge's_rise_eV": 1.495, "optical_mass_in_electron_masses": 0.471, "unscreened_plasma_energy_eV": 1.79}, "undoped_with_rigid_bands": {"fermi_level_above_the_conduction_edge_eV": 1.42, "absorption_edge's_rise_eV": 1.501, "optical_mass_in_electron_masses": 0.47, "optical_mass_by_axis": {"across c": 0.481, "along c": 0.451}, "unscreened_plasma_energy_eV": 1.8, "states_at_the_fermi_level_per_eV_cm3": 2.1e+21}}, "band_at_the_fermi_surface": {"slope_over_the_undoped_band's": 0.98, "with_only_the_seven_nearest_put_down_to_the_array": 0.94, "with_the_array's_own_slowing": 0.79, "weight_kept_percent": 54, "on_the_dopant_percent": 25.0, "mostly_in_its_shell": "s", "on_the_replaced_atom_when_undoped_percent": 2.9}, "notes": ["The dopant's effect on the Fermi level's depth is uncertain. Against the uniform background it's -0.11 eV by the sampled k-points, but -0.18 eV by the two cells' own k-meshes, of a depth of 1.31 eV.", "The mass with the dopant is rough, and may change much with the cell, since the band keeps only 54% of its weight at the sampled k-points."]}, "agreement": "The methods that give one agree on the number of free carriers. At the undoped lattice the gap narrows in HSE06, r²SCAN and LAK. Against the rigid bands', the optical mass changes by no more than 8% in HSE06, r²SCAN and LAK."}, "run_times": ["PBEsol relaxation of a doped cell in VASP, 6 runs (72 atoms): 227 to 796 s each on 16 vCPUs (AMD EPYC, Intel Xeon).", "r²SCAN relaxation of a doped cell in VASP, 3 runs (32 to 72 atoms): 325 to 9,208 s each on 32 vCPUs (AMD EPYC, Intel Xeon).", "r²SCAN relaxation of a doped cell in VASP (32 atoms): 978 s on 16 vCPUs (AMD EPYC).", "r²SCAN bands of the doped cell in VASP, 2 runs (32 atoms): 592 to 1,514 s each on 32 vCPUs (AMD EPYC, Intel Xeon).", "r²SCAN stress of the doped cell in VASP (32 atoms): 1,671 s on 32 vCPUs (AMD EPYC).", "r²SCAN stress of the undoped cell in VASP (32 atoms): 793 s on 32 vCPUs (AMD EPYC).", "r²SCAN bands of the undoped cell in VASP (32 atoms): 474 s on 32 vCPUs (AMD EPYC).", "r²SCAN bands of the undoped cell with carriers in a uniform background in VASP (32 atoms): 572 s on 32 vCPUs (AMD EPYC).", "TASK bands of the doped cell in VASP (32 atoms): 1,406 s on 32 vCPUs (AMD EPYC).", "TASK bands of the undoped cell in VASP (32 atoms): 544 s on 32 vCPUs (AMD EPYC).", "TASK bands of the undoped cell with carriers in a uniform background in VASP (32 atoms): 465 s on 32 vCPUs (Intel Xeon).", "LAK bands of the doped cell in VASP (32 atoms): 1,265 s on 32 vCPUs (Intel Xeon).", "LAK bands of the undoped cell in VASP (32 atoms): 338 s on 32 vCPUs (AMD EPYC).", "LAK bands of the undoped cell with carriers in a uniform background in VASP (32 atoms): 497 s on 32 vCPUs (Intel Xeon).", "HSE06 bands of the doped cell in VASP (32 atoms): 1,133 s on 32 vCPUs (Intel Xeon).", "HSE06 bands of the undoped cell in VASP (32 atoms): 1,422 s on 32 vCPUs (AMD EPYC).", "HSE06 bands of the undoped cell with carriers in a uniform background in VASP (32 atoms): 2,245 s on 32 vCPUs (AMD EPYC)."]}